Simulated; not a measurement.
{"formula": "BiInS2", "space_group": "C2/m", "property": "surface energy and work function", "of": {"face": "(2 0 -1)", "termination": "half a plane of InS2, with Bi at 1.59 Å beneath it as cut"}, "method": {"name": "r²SCAN+rVV10 on a slab", "program": "dft"}, "notes": ["The cut leaves half of one plane on each side, and a face that ends in a whole plane can have very different values.", "The cut breaks 4.8 In–S (2.55 to 2.61 Å) and 2.4 Bi–S (2.70 Å) bonds per nm², for the two new faces together.", "The slab is bare and stoichiometric. A learned potential (PET-OMat) chose its cut and starting positions, from which r²SCAN+rVV10 relaxed it, with its middle held.", "The values leave out spin–orbit coupling."], "caution": "Some of these results are doubtful; see the notes after them.", "structure": {"cell": {"a": 16.721, "b": 3.987, "c": 6.389, "beta": 91.21}, "sites": [["Bi", "4i", 0.2466, 0, 0.6823], ["In", "2a", 0, 0, 0], ["In", "2d", 0, 0.5, 0.5], ["S", "4i", 0.0852, 0, 0.6631], ["S", "4i", 0.4156, 0, 0.828]], "relaxed_in": "r²SCAN+rVV10", "starting_structure": "a calculated one from the Alexandria database", "slab": {"atoms": 48, "thickness_A": 15.4, "surface_cell": {"a": 3.99, "b": 20.83, "gamma": 90.0}}}, "values": {"surface_energy_J_per_m2": null, "work_function_eV": null}, "ground_state": {"method": "r²SCAN+rVV10", "program": "dft", "energy_above_hull_meV_per_atom": 32, "magnetic_order": "none"}, "notes_on_the_results": {"notes": ["More than 3.5 Å below the face, neighbouring atoms move 0.5 Å against each other as the slab relaxes, so it may no longer be a piece of this crystal. So its figures are unreliable, and none is given as a value.", "The remaining notes are on the crystal's structure and ground state.", "Spin–orbit coupling takes the ground state's density of states at the Fermi level from 0.03 to 0.06 per eV per atom."], "on_the_method": {"known_error": "None applies, since it gives no value."}}, "run_times": {"this_property": ["The learned potential PET-OMat, first guess at the structure, which DFT may not use (8 atoms): 8 s on 4 vCPUs (AMD EPYC).", "The learned potential PET-OMat, screening and relaxations of candidate slabs, 4 runs (at most 112 atoms): from 45 s (1 face) to 7.8 min (15 faces) on 16 vCPUs, summing to 10 min.", "r²SCAN+rVV10 relaxation in a fixed cell, 5 runs (cell with vacuum): from 71 s (32 atoms, 30 k-points, 10 steps) to 1.9 min (48 atoms, 25 k-points, 8 steps) on 16 vCPUs (AMD EPYC), summing to 7.1 min.", "r²SCAN+rVV10 single point, 10 runs: from 25 s (8 atoms, 1,078 k-points) to 96 s (48 atoms, 49 k-points, cell with vacuum) on 16 vCPUs (AMD EPYC), summing to 8.4 min.", "Together these used 7.0 vCPU-hours.", "These runs were for 5 cuts of its faces together."]}}